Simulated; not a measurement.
{"formula": "Cs2KLiTe2", "space_group": "Ibam", "property": "relaxed structure and formation energy", "method": {"name": "r²SCAN+rVV10", "program": "dft"}, "notes": ["A learned potential took the relaxation's first steps, and DFT finished it. No distortion of lower symmetry was looked for, except any that an order of spins or orbitals brings, so the crystal may be unstable against one.", "The values with spin–orbit coupling rest on a further run, with no atom moved. All the others leave it out.", "The hull is built from a list of measured and predicted phases of these elements, in the same method. Most of those were relaxed by a learned potential and then loosely by DFT, which in a few left the potential's cell as it was.", "The formation energy is relative to bcc Cs, bcc K, bcc Li and trigonal Te.", "Our list of phases has no other structure of this formula, so none was compared.", "The gap in r²SCAN+rVV10 is typically 20 to 30% too narrow, by our tests.", "With spin–orbit coupling a gap in r²SCAN+rVV10 is usually too narrow, so it needn't be nearer the real one than the gap without."], "values": {"formation_energy_eV_per_atom": -1.23, "energy_above_hull_meV_per_atom": 40, "cohesive_energy_eV_per_atom": 2.75, "band_gap_eV": 2.63, "gap_is_direct": false, "least_direct_gap_eV": 2.72, "density_g_per_cm3": 3.88, "volume_Å3_per_atom": 40.43, "magnetic_order": "none", "formation_energy_with_spin_orbit_eV_per_atom": -1.225, "band_gap_with_spin_orbit_eV": 2.42, "least_direct_gap_with_spin_orbit_eV": 2.51, "dimensions_of_bonding": 3, "is_polar": false, "nearest_neighbours_Å": {"Li–Te": 2.98, "K–Te": 3.37, "Cs–Te": 3.76}, "neighbours": {"Cs": "6 Te at 3.76 to 4.48 Å, 2 Li at 3.91 Å and 2 K at 3.92 Å [CsTe₆ octahedron, uneven bonds, angles 68 to 113°]", "K": "4 Te at 3.37 Å [KTe₄ tetrahedron, angles 95 to 122°]", "Li": "4 Te at 2.98 Å [LiTe₄ tetrahedron, angles 102 to 114°]", "Te": "2 Li at 2.98 Å (78° apart), 2 K at 3.37 Å and 6 Cs at 3.76 to 4.48 Å"}, "shortest_distances_of_other_pairs_Å": {"K–K": 3.75, "Li–Li": 3.75, "K–Li": 3.9}, "lowest_mixture_of_other_formulas": [{"formula": "CsKTe", "space_group": "Pnma", "share_of_atoms": 0.5, "formation_energy_eV_per_atom": -1.27, "structure_is_from": "OQMD"}, {"formula": "CsLiTe", "space_group": "P4/nmm", "share_of_atoms": 0.5, "formation_energy_eV_per_atom": -1.271, "structure_is_by_analogy": true}], "energy_above_that_mixture_meV_per_atom": 40}, "structure": {"cell": {"a": 7.791, "b": 16.601, "c": 7.502}, "sites": [["Cs", "8j", 0.2491, 0.3294, 0], ["K", "4a", 0, 0, 0.25], ["Li", "4b", 0.5, 0, 0.25], ["Te", "8j", 0.2089, 0.5988, 0]], "relaxed_in": "r²SCAN+rVV10", "before_relaxation": {"source": "a calculated one from the Alexandria database", "space_group": "Ibam", "cell": {"a": 8.105, "b": 16.728, "c": 7.576}, "sites": [["Cs", "8j", 0.2284, 0.3292, 0], ["K", "4a", 0, 0, 0.25], ["Li", "4b", 0.5, 0, 0.25], ["Te", "8j", 0.2085, 0.5965, 0]]}}, "notes_on_the_results": {"notes": ["Through its 4 Te, Li shares edges with 2 Li. That count leaves out Cs and K.", "No moments survive from a start with parallel spins.", "The band gap is indirect, from the zone-boundary point k = (0, 1, 0) to Γ. The least direct gap lies at Γ. Here k is in the reciprocal axes of the conventional cell."], "on_the_method": {"known_error": "On compounds with a large volume per atom in our tests, it missed measured formation enthalpies by 0.06 eV per atom and volumes by 1.7% on average. Its competing phases and elements may have used any of our builds. Put on one zero, their energies agreed within 0.13 meV per atom in nine of ten, but about one magnetic run in fifty ended in another state."}}, "run_times": {"relaxation_and_ground_state": ["The learned potential PET-MAD, first guess at the structure, which DFT may not use (12 atoms): 11 s on 4 vCPUs (Intel Xeon).", "r²SCAN+rVV10 single point, 2 runs (12 atoms): 15 s (16 k-points) and 35 s (3×3×3 k-mesh, spin-polarised) on 4 vCPUs (Intel Xeon).", "r²SCAN+rVV10 relaxation, 2 runs (12 atoms): 6 s (3×3×3 k-mesh, 7 steps) and 10 s (75 k-points, 2 steps) on 16 vCPUs.", "r²SCAN+rVV10 single point with band energies (12 atoms, 3×3×3 k-mesh, bands at 46 k-points): 14 s on 16 vCPUs (Intel Xeon).", "r²SCAN+rVV10 single point with band energies (12 atoms, 3×3×3 k-mesh, bands at 14 k-points): 27 s on 4 vCPUs (Intel Xeon).", "r²SCAN+rVV10+SOC single point with band energies, 2 runs (12 atoms, 16 k-points): 23 s (bands at 10 k-points) and 27 s (with a search for the band edges over many further k-points) on 16 vCPUs (Intel Xeon).", "Together these used 27 vCPU-minutes."]}}